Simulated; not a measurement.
{"formula": "Ca3Y3AgS8", "space_group": "R-3m", "property": "lattice thermal conductivity", "of": {"temperature_K": 600}, "method": {"name": "the phonons' Boltzmann equation with three-phonon, four-phonon and isotope scattering, and wave-like tunnelling between branches, on forces from r²SCAN", "program": "The DFT code, phono3py 4.13 and FourPhonon 1.3, with our own scripts for the force constants", "known_error": "In our tests near 300 K, some in PBEsol, crystals that were too anharmonic for this method or had imaginary modes came out at 0.3 to 4 times the measured value."}, "notes": ["The crystal is taken as perfectly ordered, and any mixing of its elements on one kind of site, as in a solid solution, would usually lower the conductivity, and greatly if their masses differ widely.", "Wavevectors q are in the reciprocal axes of the conventional cell.", "The remaining notes are on the crystal's structure and ground state.", "r²SCAN puts Cu's and Ag's filled d levels too high, so such a compound's gap is typically 0.6 to 1.1 eV too narrow, and can close."], "caution": "Some of these results are doubtful; see the notes after them.", "structure": {"cell": {"a": 7.891, "c": 19.475}, "sites": [["Ag", "3a", 0, 0, 0], ["Ca", "9d", 0.5, 0, 0.5], ["Y", "9e", 0.5, 0, 0], ["S", "6c", 0, 0, 0.2522], ["S", "18h", 0.1624, 0.8376, 0.5864]], "relaxed_in": "r²SCAN", "starting_structure": "a calculated one from the Alexandria database"}, "values": {"conductivity_W_per_m_K": null}, "ground_state": {"method": "r²SCAN", "program": "dft", "energy_above_hull_meV_per_atom": 98, "magnetic_order": "none"}, "notes_on_the_results": {"notes": ["The conductivity isn't settled, since at 600 K the calculated widths of its phonons are on average 46.4% of their frequencies, counting none as over 100%, and we trust this perturbation theory only up to 8%. Without four-phonon scattering, whose calculated rates are unsure once they are so high, the mean width would be 23.7%. The fitted force constants give no imaginary phonon.", "The solution itself came to 0.39 W/(m K), as a mean over directions. That and the figures below may be far off, and count as no values. In our tests, crystals that were too anharmonic mostly came out at 0.4 to 0.9 times their measured conductivities, but CuI at 4 times. The force constants were fitted to the forces in 84 randomly displaced supercells, with Born charges found by perturbation theory with r²SCAN.", "By direction, the solution came to 0.40 W/(m K) in the plane of a and b, and 0.38 along c.", "The heat capacity is 1.74 MJ/(m³ K). In displacements as large as classical thermal motion's, the cubic forces are 27% of the harmonic ones. The strongest bonds set that figure, which says little of a loosely held atom. Over all the modes, most of which carry little heat, the phonons' widths are on average 46.4% of their frequencies, and would be 23.7% without four-phonon scattering. Four-phonon collisions make 47% of the scattering of those that carry the heat.", "Half of the heat is carried by phonons below 108 cm⁻¹, and nine tenths below 287, in a spectrum that reaches 344. Half is carried by free paths of over 0.49 nm, in modes that hold 4.7% of the heat capacity. Half is carried by phonons that are faster than 1.7 km/s, and half by those that live longer than 0.31 ps. These medians follow whichever modes still carry the heat, so more scattering can raise them.", "By frequency, in steps of 50 cm⁻¹ from zero, the shares of the heat are 6, 42, 6, 7, 12, 22 and 7%. By branch, counted from the lowest at each wavevector, the first 6 carry 0, 0, 0, 14, 18 and 11%, and the other 39 together 58%.", "These are the 8 modes with the largest shares of the heat on this mesh of 441 wavevectors, each with its number of equivalent wavevectors, its frequency, speed and lifetime, and their joint share: branch 5 at q = (0, 4/7, 2/3), ×6, 76 cm⁻¹, 3.1 km/s, 1.6 ps, 2.7%; branch 6 at q = (1/7, 0, 1/3), ×6, 54 cm⁻¹, 5.5 km/s, 0.27 ps, 2.0%; branch 5 at q = (0, 2/7, 1), ×6, 67 cm⁻¹, 3.3 km/s, 0.86 ps, 1.6%; branch 5 at q = (1/7, 3/7, 2/3), ×12, 77 cm⁻¹, 3.1 km/s, 0.48 ps, 1.6%; branch 5 at q = (1/7, 2/7, 1), ×12, 74 cm⁻¹, 3.4 km/s, 0.40 ps, 1.6%; branch 4 at q = (1/7, 2/7, 1/3), ×12, 57 cm⁻¹, 2.5 km/s, 0.73 ps, 1.6%; branch 6 at q = (1/7, 0, 0), ×6, 44 cm⁻¹, 6.2 km/s, 0.11 ps, 1.3%; branch 6 at q = (2/7, 0, 1/3), ×6, 85 cm⁻¹, 4.5 km/s, 0.33 ps, 1.3%. The modes nearest Γ also stand for the longer waves that the mesh misses, so their shares, and those of the lowest frequencies, depend on the mesh. The four-phonon rates are sampled at random, so the lifetime and share of a mode that is scattered mostly that way can be far off.", "It would be 56% higher without four-phonon scattering, the same with one isotope of each element, and the same by relaxation times. Tunnelling between modes gives 74% of it, or 0.29 W/(m K), which is left out of the shares of the heat above. In grains of 100 nm, whose walls scatter every phonon, it is 0.39 W/(m K), or 100% as much. That includes 0.29 W/(m K) of tunnelling, which was calculated again with the walls' scattering added to the modes' widths. Of the heat in those grains, tunnelling aside, half is carried below 108 cm⁻¹ and nine tenths below 287, and the lowest three branches carry 0%. With tunnelling, the conductivity within such a grain is 0.40 W/(m K) along a, 0.40 along b and 0.38 along c. Tunnelling isn't calculated again for the mean values without four-phonon scattering and with one isotope of each element, but is held at 0.29 W/(m K).", "By the fitted force constants, the lowest optical mode at Γ is 11 cm⁻¹, moving the atoms mostly perpendicular to c, with 80% of its kinetic energy on Ag; and the lowest mode of the waves that double the cell, at q = (0, 0, 3/2), is 12 cm⁻¹, moving the atoms mostly perpendicular to c, with 94% of its kinetic energy on Ag. Under 40 cm⁻¹ the fit can be off by tens of cm⁻¹, and can hide a weak instability. A mode can be low because its atoms are heavy, so these shares needn't show which atom is held most loosely.", "At 600 K its phonons are strongly damped. Heat then also shifts their frequencies, which is left out, and can change the value by a third or more.", "In its harmonic spectrum, by frozen waves, a mode at Γ or on the zone's boundary is too soft, beside the calculation's noise, to be sure of its frequency or that it's real."]}, "run_times": {"this_property": ["Drawing of randomly displaced supercells: 1 s on 4 vCPUs (AMD EPYC).", "r²SCAN single point, 88 runs: from 16 s (45 atoms, 24 k-points) to 3.0 min (75 atoms, 3×3×3 k-mesh) on 16 vCPUs, summing to 78 min.", "r²SCAN DFPT permittivity and Born charges with their ground state (15 atoms, 5×5×5 k-mesh, further k-points of its own for the field's response): 82 s on 16 vCPUs (Intel Xeon).", "phono3py and FourPhonon, phonon Boltzmann transport with three-phonon scattering and randomly sampled four-phonon processes, after a fit of force constants to given forces (15 atoms, 441 three-phonon q-points): 2.9 min on 16 vCPUs (Intel Xeon).", "Together these used 22 vCPU-hours."]}}